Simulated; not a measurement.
{"formula": "HgGa4Sb4Te", "space_group": "R3m", "property": "surface energy and band edges", "of": {"face": "(1 0 -1 1)", "terminations": ["half a plane of Ga, with Te at 0.58 Å beneath it as cut", "half a plane of Ga, with Sb at 0.18 Å and Hg at 0.76 Å beneath it as cut"]}, "method": {"name": "r²SCAN+rVV10 on a slab", "program": "dft"}, "notes": ["The cut leaves half of one plane on each side, and a face that ends in a whole plane can have very different values.", "The cut breaks 6.4 Ga–Sb (2.65 to 2.66 Å) and 2.5 Hg–Te (2.83 Å) bonds per nm², for the two new faces together.", "The slab's two sides differ, so its energy and stress are their means, and any pair of numbers is in the order of the terminations.", "The slab is bare and stoichiometric. A learned potential (PET-OMat) chose its cut.", "The values leave out spin–orbit coupling.", "The remaining notes are on the crystal's structure and ground state.", "Without spin–orbit coupling, a narrow gap in r²SCAN+rVV10 of a compound of Sb, Te, Hg or Tl can be too wide as well as too narrow.", "With spin–orbit coupling a gap in r²SCAN+rVV10 is usually too narrow, so it needn't be nearer the real one than the gap without."], "caution": "Some of these results are doubtful; see the notes after them.", "structure": {"cell": {"a": 4.352, "c": 54.059}, "sites": [["Hg", "3a", 0, 0, 0], ["Ga", "3a", 0, 0, 0.196], ["Ga", "3a", 0, 0, 0.3993], ["Ga", "3a", 0, 0, 0.594], ["Ga", "3a", 0, 0, 0.7976], ["Sb", "3a", 0, 0, 0.0502], ["Sb", "3a", 0, 0, 0.245], ["Sb", "3a", 0, 0, 0.4483], ["Sb", "3a", 0, 0, 0.8466], ["Te", "3a", 0, 0, 0.6425]], "relaxed_in": "r²SCAN+rVV10", "starting_structure": "a calculated one, made by putting other elements into a structure from the Materials Project or the Crystallography Open Database and relaxing it with the learned potential PET-OMat", "slab": {"atoms": 100, "thickness_A": 18.8, "surface_cell": {"a": 8.7, "b": 18.19, "gamma": 96.9}}}, "values": {"mean_surface_energy_J_per_m2": null, "ionisation_energy_eV": null, "electron_affinity_eV": null}, "ground_state": {"method": "r²SCAN+rVV10", "program": "dft", "energy_above_hull_meV_per_atom": 15, "magnetic_order": "none"}, "notes_on_the_results": {"notes": ["As cut, the slab seems to have an electric field inside, from a polar cut or from charge that passes between its sides, and it wasn't relaxed. Another termination of this face needn't have one. Such a field tilts a slab's levels, and makes its energy depend on its thickness. So its figures are unreliable, and none is given as a value."], "on_the_method": {"known_error": "None applies, since it gives no value."}}, "run_times": {"this_property": ["The learned potential PET-OMat, first guess at the structure, which DFT may not use (10 atoms): 8 s on 4 vCPUs (Intel Xeon).", "The learned potential PET-OMat, screening and relaxations of candidate slabs, 4 runs (at most 128 atoms): from 44 s (1 face) to 4.7 min (14 faces) on 16 vCPUs, summing to 7.9 min.", "r²SCAN+rVV10 relaxation in a fixed cell, 6 runs (cell with vacuum): from 52 s (50 atoms, 6 k-points, 4 steps) to 5.3 min (80 atoms, 6 k-points, 6 steps) on 16 vCPUs (AMD EPYC), summing to 15 min.", "r²SCAN+rVV10 relaxation in a fixed cell (50 atoms, 6 k-points, cell with vacuum, 5 steps): 6 s on one H100 GPU.", "r²SCAN+rVV10 single point, 21 runs: from 16 s (20 atoms, 15 k-points, cell with vacuum) to 11 min (100 atoms, 21 k-points, cell with vacuum) on 16 vCPUs (AMD EPYC), summing to 53 min.", "r²SCAN+rVV10 single point, 4 runs: from 51 s (10 atoms, 112 k-points) to 2.0 min (50 atoms, 7 k-points, cell with vacuum) on 4 vCPUs, summing to 4.6 min.", "r²SCAN+rVV10 single point (20 atoms, 416 k-points): 8 s on one H100 GPU.", "r²SCAN+rVV10 single point with band energies, 2 runs (80 atoms, cell with vacuum): 3.8 min (8 k-points, bands at 11 k-points) and 5.0 min (7 k-points, bands at 15 k-points) on 16 vCPUs (AMD EPYC).", "r²SCAN+rVV10 single point with band energies, 2 runs (10 atoms, bands at 1 k-point): 12 s (64 k-points) and 14 s (100 k-points) on 4 vCPUs (AMD EPYC).", "HSE06 single point with band energies, 2 runs (10 atoms, 64 k-points, bands at 3 k-points): 56 to 66 s each on 16 vCPUs.", "HSE06 single point, 2 runs (cell with vacuum): 8.5 min (20 atoms, 15 k-points) and 59 min (50 atoms, 3 k-points) on 16 vCPUs (AMD EPYC).", "HSE06 single point (50 atoms, 4 k-points, cell with vacuum): 49 min on 32 vCPUs (AMD EPYC).", "Together these used 68 vCPU-hours and 15 s of an H100.", "These runs were for 5 cuts of its faces together."]}}